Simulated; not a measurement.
{"formula": "Fe2Sn", "space_group": "Pnma", "property": "magnetocrystalline anisotropy and orbital moments", "method": {"name": "r²SCAN with spin–orbit coupling, in the projected form, by second variation, summed by tetrahedra, without the spins' canting", "program": "dft", "known_error": "On 20 ferromagnetic metals in our tests, given their measured structures and orders, it had the measured easy direction for 16 and the anisotropy constant within a factor of two for 10, but another order can reverse its sign. r²SCAN has no unique form for spins that can tilt. On 60 random magnets with small cells, in the DFT code but with smearing, older PAW data and coarser k-meshes, the spin–orbit part in its multicollinear form, which we trust less, differed from the projected form's by a median of 21%, and had the other sign for 6."}, "notes": ["The anisotropy field is 2K/M, the magnetic hardness is √(K/μ₀M²), and the bound on the energy product is for a coercivity as large as that field.", "The anisotropy is for 0 K, and includes the dipolar energy. We haven't tested the orbital moments against measurements.", "An element's sites are numbered as they come in the structure.", "The remaining notes are on the crystal's structure and ground state.", "r²SCAN puts the magnetic metals Cr, Fe and Co too low in energy beside many of their compounds, so one that has been made can seem unstable, most of all where that element is among its competing phases. r²SCAN puts grey tin, the reference for Sn, about 0.1 eV per atom too far below white tin, the metal (against the real difference in Mehl et al., arXiv:2010.07168). So a metal's formation energy can be about 0.1 eV too high for each Sn atom, as our fit to measured intermetallics also finds, with a wide scatter. That changes its energy above the hull only where elemental Sn is a competing phase.", "r²SCAN can give a metal moments that are too large, or that the real one lacks, and can choose the wrong order."], "caution": "The crystal's structure or ground state is in some doubt; see the notes after the results.", "structure": {"cell": {"a": 5.226, "b": 4.271, "c": 8.068}, "sites": [["Fe", "4c", 0.1662, 0.25, 0.2148], ["Fe", "4c", 0.127, 0.25, 0.5271], ["Sn", "4c", 0.1352, 0.25, 0.8714]], "relaxed_in": "r²SCAN", "starting_structure": "a guess, made by putting other elements into a known structure and scaling its cell"}, "values": {"anisotropy_constant_MJ_per_m3": 0.76, "anisotropy_energy_meV_per_magnetic_atom": 0.11, "easy_axis": "c", "hard_axis": "a", "direction_is_clear_of_the_k_point_error": true, "anisotropy_field_T": 1.4, "magnetic_hardness_parameter": 0.71, "bound_on_the_energy_product_kJ_per_m3": 373, "spin_magnetisation_T": 1.37, "orbital_moments_μB": {"spins along c": {"Fe1": 0.079, "Fe2": 0.072}, "spins along b": {"Fe1": 0.073, "Fe2": 0.068}}}, "ground_state": {"method": "r²SCAN", "program": "dft", "energy_above_hull_meV_per_atom": 196, "magnetic_order": "ferromagnetic"}, "notes_on_the_results": {"notes": ["Spin–orbit coupling is added to the collinear state by second variation. In r²SCAN the spin moments within atomic spheres are Fe1 2.77, Fe2 2.81, Sn −0.07 μB.", "The easiest direction is c. Spins along b cost 0.106 meV per magnetic atom more, and along a, the hardest, 0.128. The barrier between the first two is K = 0.76 MJ/m³, to within about 0.04 from the k-points and how they are summed.", "In meV per magnetic atom, the energy along b less that along c is made of +0.111 from spin–orbit coupling in second variation with smearing, −0.010 from removing the smearing and +0.005 from the dipolar fields between the atoms (without a sample's shape). Half the change in each element's spin–orbit energy is Fe +0.106, Sn +0.002. That splits what two elements cause together equally between them, and would add up to the first part if second order were exact.", "Orbital moments are means over a site's atoms, projected on orthogonalised (Löwdin) atomic orbitals, in second variation, and positive where parallel to the atom's spin.", "The dipolar part is summed over the spin density of the run without spin–orbit coupling. It leaves out each atom's field on itself, taking an atom to be all the points that lie nearest to it. With touching spheres as the atoms, it would be +0.006 meV per magnetic atom, in place of +0.005.", "In its projected form, r²SCAN sees the spin density only along the direction that is being tested, so a tilt of the spins away from that direction has no exchange field. Symmetry lets the spins cant when they lie along some of these directions. The projected form leaves out the energy of that canting, which can exceed the whole anisotropy, and reverse its sign.", "The finest k-mesh has 2,520 points. The directions' energies are summed on it by tetrahedra, which have no smearing but converge more slowly with the k-mesh. The density, the spin and orbital moments and the elements' shares have a Gaussian smearing of 0.1 eV. The PAW data and the cutoff, of 561 eV, are the defaults of the DFT code.", "The remaining notes are on the crystal's structure and ground state.", "The crystal's relaxation moved far from the starting structure.", "Another structure of this formula, one from the Materials Project in space group Cmcm, lies 21 meV per atom below the crystal."]}, "run_times": {"this_property": ["r²SCAN single point (12 atoms, 315 k-points, spin-polarised): 57 s on 8 vCPUs (Intel Xeon).", "NumPy and SciPy, dipolar sum over the spin density: 9 s on 8 vCPUs (Intel Xeon).", "r²SCAN single point with force-theorem magnetic anisotropy, continued from the converged state (12 atoms, 315 k-points, 2,520-point k-mesh for the non-self-consistent bands, spin-polarised): 9.4 min on 8 vCPUs (Intel Xeon).", "Together these used 84 vCPU-minutes."]}}